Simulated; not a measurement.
{"material": "A free film of tetragonal (P4₂/nmc) Hf0.5Zr0.5O2 with (101) faces, 5 layers of cations thick, at its crystal's own lattice, with 1 × (O added as a peroxide) on each face of the cell", "series": ["A free film of tetragonal (P4₂/nmc) Hf0.5Zr0.5O2 with (101) faces, 5 layers of cations thick, at its crystal's own lattice, with both faces ended alike. What changes is the ending.", "A free film of a compound in the phase tetragonal (P4₂/nmc) with (101) faces, 5 layers of cations thick, at its crystal's own lattice, with 1 × (O added as a peroxide) on each face of the cell. What changes is the compound.", "A free film of Hf0.5Zr0.5O2 with faces that come from the fluorite cube's {111}, 5 layers of cations thick, at its crystal's own lattice, with 1 × (O added as a peroxide) on each face of the cell. What changes is the phase and its face.", "A free film of tetragonal (P4₂/nmc) Hf0.5Zr0.5O2 with (101) faces, 5 layers of cations thick, at its crystal's own lattice, with n × (O added as a peroxide) on each face of the cell. What changes is the number n."], "method": "Plane-wave PAW DFT in VASP 6.6.1, with static nuclei and a 600 eV cutoff, on a neutral periodic film of Hf10Zr10O42 with 14 Å of vacuum and a dipole correction. It was cut from the crystal's r²SCAN+rVV10 structure (indexed on a cell of 3.580, 3.580 and 5.181 Å at 90.0°, 90.0° and 90.0°), with a face of 7.159 × 7.243 Å at 60.4°. Hf and Zr fill alternate planes, which cross the film. Energies are on a 1×2 k-mesh that is shifted off Γ. Levels are on a 2×2 one with Γ, which can miss a band's edge, and so are HSE06's energies, as differences from r²SCAN+rVV10's. One-shot HSE06 is HSE06's energy and levels on r²SCAN+rVV10's orbitals, without self-consistency. There is no vibrational energy, substrate or electrode. The learned potential PET-MAD, with an electrostatic term of ours, relaxed 738 arrangements of a face on 1 cut of the crystal, with the inside held, and then 48 whole films. It also relaxed 1 start made from the forms that like films take at another thickness or strain, in a smaller cell or in a like compound, or from its own with Hf and Zr exchanged. With steps from PET-MAD, r²SCAN+rVV10 relaxed 3 structures, and this is the lowest that keeps the phase. The others ended +0.06 and +0.10 eV from it. No larger cell was searched, and no other phase unless this film or a like one fell into it. Every atom was free, with no symmetry. The other functionals' values are single points on that structure and on its crystal's. By our own marks, a film keeps its phase if at most a twentieth of its middle layers' bonds break, as few are new, and as vectors they lie within 0.3 Å of the crystal's on average, and keep 40% of the differences between their lengths. A bond that moves by over 1.2 Å counts as broken.", "known_errors": ["We have no measured energy for this sort of ending.", "The crystals' ionisation energies in HSE06, one-shot or self-consistent, against 9 from photoemission on oxides and GaN: 7% off on average (our mark is 10%), and 3 are too large in size; the changes between them are 71% off (mark 50%), and 24 of 27 go the right way. This missed our marks.", "A search with twice the effort, from another seed, found a lower form, by over 0.02 J/m², in 3 of 34 films with an ending or moved ions that keep their phase. The largest gain was 0.09 J/m², or 8% of their mean surface energy.", "The records give the forms so found, but a film with no such start may have missed as much.", "In PBEsol, Quantum ESPRESSO's energies for each area differ from VASP's by 1.1% on average, in 82 of our bare films.", "On average over the 306 of our bare Hf0.5Zr0.5O2 films that had both, one-shot HSE06 differs from self-consistent HSE06 by 0.2% in the energy for each area, +0.05 eV (+0.6%) in the ionisation energy and +0.13 eV (+2.4%) in the gap."], "doubts": ["Some of these results are doubtful; see the notes after them."], "thickness_at_the_crystal's_density_nm": 1.47, "r²SCAN+rVV10_phase": "Of the 64 bonds that its middle has as cut, it has broken 0, and it has made 0 new. As vectors they lie 0.06 Å from the crystal's, and have 90% of the differences between their lengths. The coordination there is 6.9. So it keeps its phase.", "energies": {"about": "The film's energy over that of its crystal and the gases, for the area of its two faces, so it's their mean. The cell takes up 1 O2, as free molecules at 0 K.", "surface_energy_J_per_m2": {"r²SCAN+rVV10": 1.461, "r²SCAN": 1.26, "PBEsol": 1.149, "LDA": 1.266, "one-shot HSE06": 1.183, "spread_as_percent_of_the_main_value": 21}, "the_compound's_usual_phase": "monoclinic (P2₁/c)", "the_film's_energy_over_that_phase's_crystal_and_the_gases_meV_per_cation": {"r²SCAN+rVV10": 506.0, "r²SCAN": 468.5, "PBEsol": 429.9, "LDA": 440.8, "one-shot HSE06": 458.9}, "its_own_crystal's_part_of_that_meV_per_cation": {"r²SCAN+rVV10": 94.9, "r²SCAN": 114.1, "PBEsol": 106.6, "LDA": 84.7, "one-shot HSE06": 125.9}, "coverage": "2.22 × (O added as a peroxide) per nm²", "energy_of_the_change_from_the_bare_film_eV": {"for": "each (O added as a peroxide)", "r²SCAN+rVV10": -0.13, "r²SCAN": -0.046, "PBEsol": -0.192, "LDA": -0.502, "one-shot HSE06": 0.01, "methods_agree_on_the_sign": "too close to tell"}}, "r²SCAN+rVV10_stress": {"about": "The film's stress beyond its crystal's, as the mean of its two faces. It's positive where a face would shrink, and x is along the cell's first axis.", "surface_stress_N_per_m": {"xx": 2.62, "yy": 3.83, "xy": -0.01}}, "levels_eV": {"the_top's_vacuum_over_the_bottom's": {"r²SCAN+rVV10": 0.01, "r²SCAN": 0.01, "PBEsol": 0.01, "LDA": 0.01}, "about_the_edges": "Against the vacuum beside each face. The film's own edges are its last filled and first empty levels, wherever in the film they lie. The crystal's edges are those of the bulk, placed by the mean potential at the middle layers' cations, so they leave out surface states and confinement.", "the_film's_own_edges": {"r²SCAN+rVV10": {"top": {"ionisation_energy": 6.84, "electron_affinity": 3.42}, "bottom": {"ionisation_energy": 6.83, "electron_affinity": 3.42}, "gap": 3.42}, "one-shot HSE06": {"top": {"ionisation_energy": 7.72, "electron_affinity": 2.89}, "bottom": {"ionisation_energy": 7.71, "electron_affinity": 2.88}, "gap": 4.83}}, "the_crystal's_edges": {"r²SCAN+rVV10": {"top": {"ionisation_energy": 8.25, "electron_affinity": 3.43}, "bottom": {"ionisation_energy": 8.24, "electron_affinity": 3.42}, "gap": 4.82}, "one-shot HSE06": {"top": {"ionisation_energy": 8.95, "electron_affinity": 2.92}, "bottom": {"ionisation_energy": 8.94, "electron_affinity": 2.91}, "gap": 6.03}}, "change_in_the_crystal's_ionisation_energy_from_the_bare_film_as_the_faces'_mean": {"r²SCAN+rVV10": 0.61, "one-shot HSE06": 0.61, "methods_agree_on_the_sign": "yes"}, "a_triplet's_energy_over_this_state_in_r²SCAN+rVV10": "about 3.3. "}, "r²SCAN+rVV10_structure": {"about": "Coordinations are Hoppe's effective ones, with their weighted bond lengths. An anion's charge is Bader's, with its hydrogens'. A face's anions are those down to 1.2 Å under its outer layer of cations.", "space_group_within_0.05_A": "P1", "its_cut_leaves_two_like_faces": true, "the_crystal": {"coordination": 6.7, "bond_A": 2.15, "bader_charge_e": 2.68, "anions": ["8 O on 4 cations at 2.22 Å, -1.34 e"]}, "layers_of_cations_from_the_top": {"coordination": [6.2, 7.0, 6.9, 7.0, 6.1], "bond_A": [2.142, 2.158, 2.158, 2.158, 2.14], "bader_charge_e": [2.67, 2.69, 2.69, 2.69, 2.67]}, "spacings_between_them_A": [2.891, 2.938, 2.938, 2.893], "their_changes_from_the_crystal's_percent": [-1.8, -0.2, -0.2, -1.8], "each_face's_anions_and_any_foreign_ones_inside": {"top": ["4 O on 3 cations at 2.16 Å, -1.33 e", "3 O on 4 cations at 2.20 Å, -1.34 e", "1 O of a peroxide on 1 cation at 2.05 Å, -0.62 e", "1 O of a peroxide on 2 cations at 2.24 Å, -0.75 e"], "bottom": ["4 O on 3 cations at 2.17 Å, -1.33 e", "3 O on 4 cations at 2.20 Å, -1.34 e", "1 O of a peroxide on 1 cation at 2.05 Å, -0.62 e", "1 O of a peroxide on 2 cations at 2.25 Å, -0.74 e"]}, "cell_A": [[7.159, 0.0, 0.0], [3.58, 6.297, 0.0], [0.0, 0.0, 29.0]], "fractional_positions": {"O": "0.8677 0.5293 0.7582; 0.9886 0.6279 0.7390; 0.4348 0.6050 0.7273; 0.4538 0.0724 0.7243; 0.9686 0.0673 0.7241; 0.6136 0.2654 0.6809; 0.0901 0.3089 0.6786; 0.6631 0.7192 0.6742; 0.1184 0.7292 0.6710; 0.2860 0.9437 0.6344; 0.7686 0.9480 0.6288; 0.3092 0.3892 0.6236; 0.7928 0.3950 0.6216; 0.9466 0.6074 0.5817; 0.4345 0.6200 0.5803; 0.9814 0.0495 0.5726; 0.4642 0.0521 0.5713; 0.6165 0.2743 0.5303; 0.1037 0.2761 0.5301; 0.6441 0.7106 0.5222; 0.1352 0.7205 0.5202; 0.2824 0.9386 0.4801; 0.7725 0.9420 0.4801; 0.3119 0.3736 0.4712; 0.8072 0.3789 0.4698; 0.4349 0.6013 0.4288; 0.9598 0.5996 0.4286; 0.9805 0.0350 0.4219; 0.4720 0.0515 0.4186; 0.1072 0.2638 0.3787; 0.6232 0.2651 0.3779; 0.6443 0.7017 0.3728; 0.1474 0.7105 0.3664; 0.7626 0.9256 0.3299; 0.3107 0.9323 0.3267; 0.3217 0.3498 0.3227; 0.7985 0.3922 0.3191; 0.9573 0.5913 0.2771; 0.4452 0.5894 0.2762; 0.9664 0.0428 0.2747; 0.5370 0.0206 0.2615; 0.3190 0.1287 0.2418", "Zr": "0.2893 0.9129 0.7048; 0.7805 0.9291 0.7005; 0.1220 0.2482 0.6032; 0.6241 0.2488 0.6009; 0.9611 0.5738 0.5007; 0.4575 0.5782 0.5004; 0.7952 0.9031 0.4004; 0.2974 0.9044 0.3983; 0.6365 0.2292 0.3017; 0.1203 0.2383 0.2980", "Hf": "0.7810 0.4168 0.7022; 0.2895 0.4240 0.6984; 0.6240 0.7493 0.6022; 0.1202 0.7510 0.6009; 0.4569 0.0787 0.5006; 0.9609 0.0765 0.5001; 0.7966 0.4035 0.3999; 0.2946 0.4047 0.3981; 0.6333 0.7252 0.3013; 0.1286 0.7364 0.2967"}}, "notes_on_the_results": {"doubts": ["The bare film that its change counts from is only metastable, 0.03 J/m² over one that has left the phase, in r²SCAN+rVV10."]}, "run_times": ["a crystal's r²SCAN+rVV10 relaxation in VASP, with steps from PET-MAD, 2 runs (12 atoms): 246 to 255 s each on 16 vCPUs (AMD EPYC).", "a search of the faces with the learned potential PET-MAD, 5 runs (60 to 62 atoms): 301 to 649 s each on 16 vCPUs (AMD EPYC, Intel Xeon).", "a film's r²SCAN+rVV10 relaxation in VASP, with steps from PET-MAD, 9 runs (60 to 62 atoms): 713 to 1,944 s each on 16 vCPUs (AMD EPYC, Intel Xeon).", "relaxations with the learned potential PET-MAD, 3 runs (60 to 62 atoms): 39 to 79 s each on 8 vCPUs (Intel Xeon).", "a film's single points in VASP, in r²SCAN+rVV10, r²SCAN, PBEsol and the LDA, with Bader's charges by critic2, 2 runs (60 to 62 atoms): 989 to 1,270 s each on 16 vCPUs (AMD EPYC).", "a film's r²SCAN+rVV10 single point in VASP, as a triplet (62 atoms): 2,575 s on 16 vCPUs (Intel Xeon).", "a film's one-shot HSE06 single point in VASP, after one in r²SCAN+rVV10, 2 runs (60 to 62 atoms): 1,334 to 1,426 s each on 16 vCPUs (AMD EPYC, Intel Xeon).", "a crystal's single points in VASP, in r²SCAN+rVV10, r²SCAN, PBEsol and the LDA, with Bader's charges by critic2 (12 atoms): 261 s on 8 vCPUs (AMD EPYC).", "a crystal's one-shot HSE06 single point in VASP, after one in r²SCAN+rVV10, 3 runs (12 atoms): 203 to 313 s each on 8 vCPUs (AMD EPYC).", "a crystal's single points in VASP, in r²SCAN+rVV10, r²SCAN, PBEsol and the LDA, with Bader's charges by critic2, 2 runs (12 atoms): 192 to 322 s each on 16 vCPUs (AMD EPYC).", "a molecule's r²SCAN+rVV10 relaxation in VASP, with steps from PET-MAD, and its single points in the other functionals (2 atoms): 832 s on 16 vCPUs (AMD EPYC)."]}